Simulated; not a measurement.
{"material": "amorphous SiO₂/largely crystalline HfO₂ with an oxide layer of 75% Dy and 25% Ta", "family": "dipole layers between amorphous silica and largely crystalline hafnia", "design": {"dopant": "Dy", "codopant": "Ta", "share": 25}, "added_cations_1e14_per_cm2": {"Dy": 5.44, "Ta": 1.81}, "method": "Learned potentials made this structure. NEP89 quenched the two films, and PET-MAD relaxed them, and then, with every mass set to 25 u, melted the middle of the stack at 5000 K, held it at 3200 K for 4.5 ps, cooled it to 1400 K in 9 ps and then to 100 K, and relaxed it. r²SCAN in our DFT code at 500 eV (PAW, Γ point, dipole correction) then relaxed it for up to 12 steps, towards 0.12 eV/Å. Atoms tagged 0 stayed where the potentials put them, and those tagged 2 moved as one body. The undoped stacks' and crystalline oxides' values were calculated beforehand in our DFT code, with the same PAW files. A threshold shift is the vacuum step of a blank, which is the same stack with a layer of HfO₂, less this stack's. The learned potential is poor for open 4f shells, so it melted Y in place of Dy, and only the DFT relaxation tells the two apart. There Dy is trivalent, with its 4f electrons held in the core, so their levels are left out of the gap.", "check_against_measurements": "This method missed its check: for six elements, differences between mean shifts were 0.32 V off, where 0.25 was allowed and predicting no change gives 0.44. That supports a large change's direction, and not its size. The other quantities are unchecked. Measured with Dy alone, in other stacks: about −0.25 V from a 1 nm cap, of which an unknown share reached the interface (Van Elshocht et al., Journal of Vacuum Science and Technology B 27, 209, 2009).", "limits": "There is no silicon channel, gate metal or fixed charge, and the layer was put at the interface by hand. The potentials have no explicit long-range electrostatics. PET-MAD's energies favour large dipoles more than r²SCAN's do, so it probably exaggerates differences between layers. The slab's free faces can set its gap. The melt's height is fixed by an assumed volume for each oxide, which the added thickness mostly repeats.", "note": "This is one small glass. Its step scatters from glass to glass by 0.6 to 1.2 V, depending on the layer, so only the mean of many is a prediction. A state's shares are as our DFT code divides it among the atoms, and another division would give other shares.", "caution": "Some of these results are doubtful; see the notes after them.", "zero_of_the_shifts": "The blank only adds HfO₂ to HfO₂, which should shift nothing, yet its vacuum step lies 0.26 ± 0.05 V from that of the stack with no layer, for an unknown cause. So the zero of these shifts is unsure by about that much, and those from the blank were mostly more negative than the measured ones.", "threshold_shift_of_all_cells_V": {"mean": -0.302, "standard_error": 0.072, "cells": 127, "mean_from_the_stack_with_no_layer": -0.039}, "r2SCAN": {"vacuum_step_hafnia_less_silica_eV": -1.073, "slab_gap_eV": 3.951, "highest_filled_state_shares": {"O": 0.95, "Si": 0.0, "Hf": 0.05, "Dy": 0.0, "Ta": 0.0}, "lowest_empty_state_shares": {"O": 0.39, "Si": 0.0, "Hf": 0.6, "Dy": 0.01, "Ta": 0.0}, "threshold_shift_V": 0.067, "largest_force_left_eV_per_angstrom": 0.209, "dopants": {"Dy": {"effective_coordination_number": 5.15, "oxygen_bond_angstrom": 2.264, "share_of_its_oxygens_on_Si": 0.28, "share_of_its_oxygens_on_Hf": 0.59}, "Ta": {"effective_coordination_number": 5.41, "oxygen_bond_angstrom": 1.969, "share_of_its_oxygens_on_Si": 0.18, "share_of_its_oxygens_on_Hf": 0.45}}, "Si_O_Si_bridges": 44, "oxygens_on_one_Si": 8, "O_O_bonds": 0}, "structure_from_the_learned_potentials": {"cell_angstrom": [10.5, 10.5, 29.0], "elements": "O Si O Si O O O O O O Si O Si O O O O Si O Si O O O Si O O Si O O O O Si Si Si O O Si O Si O O O O O O O Si Si Si O Si O Si Si O Si O O O O Si O Si Si O O O O O O Si O O Hf O O Hf Hf Hf Hf O Hf O O Hf O Hf Hf Hf Hf O Hf O O O Hf O O Hf Hf O O O O O O O O O O O Hf Hf O O O O O Hf O Hf Hf O Hf Hf O O O Hf O O O O O O O Hf O O O O O O O Dy Ta O Dy O O O O O Dy O Ta O Dy O O Dy O O O O Dy", "tags": "0111001110100100101001000110011000001110001100011101000001111011111110112112122221121222211112211221122221221212112122212112111222211211111212111111111111111111111111", "positions_angstrom": [[3.092, 1.121, 7.537], [0.459, 9.627, 10.318], [5.004, 6.418, 9.936], [6.504, 9.486, 10.999], [2.183, 6.984, 5.746], [3.866, 6.94, 7.787], [1.823, 2.4, 9.31], [10.044, 8.568, 9.433], [4.02, 2.486, 10.638], [9.058, 6.115, 8.455], [4.867, 1.578, 11.671], [5.565, 9.463, 7.379], [1.804, 0.98, 8.503], [0.154, 6.385, 10.656], [3.583, 2.873, 5.723], [0.832, 9.074, 6.385], [9.744, 3.665, 10.233], [8.568, 6.41, 6.945], [1.719, 10.212, 9.5], [7.041, 9.083, 7.94], [3.903, 4.361, 8.02], [8.073, 1.65, 10.372], [1.005, 6.893, 8.058], [4.42, 4.039, 6.506], [9.868, 6.897, 6.056], [6.041, 8.084, 11.736], [8.606, 3.094, 13.844], [9.535, 0.22, 5.376], [8.294, 2.97, 8.006], [1.823, 3.438, 11.745], [5.479, 0.235, 10.916], [8.001, 0.454, 5.909], [0.483, 0.132, 6.111], [3.167, 1.306, 5.932], [6.786, 10.088, 5.171], [8.024, 4.979, 6.322], [2.808, 7.186, 13.539], [6.02, 5.397, 12.111], [6.756, 4.019, 11.724], [7.524, 7.674, 7.187], [7.779, 2.079, 5.731], [0.487, 0.898, 7.558], [7.008, 9.017, 9.541], [8.166, 4.069, 12.577], [7.997, 10.326, 7.438], [5.934, 3.531, 6.713], [3.774, 6.914, 6.142], [8.392, 3.102, 9.628], [2.637, 3.349, 10.373], [3.009, 0.538, 17.909], [7.532, 3.424, 6.654], [3.889, 6.757, 12.426], [3.947, 5.738, 8.893], [5.308, 9.598, 5.782], [4.627, 8.132, 5.431], [0.841, 7.464, 6.534], [4.285, 0.281, 5.364], [7.102, 4.009, 10.146], [7.767, 10.01, 11.926], [10.125, 0.29, 11.059], [8.707, 0.838, 11.613], [4.343, 5.45, 5.678], [10.29, 6.953, 9.152], [5.217, 6.666, 11.525], [8.827, 1.656, 13.03], [1.331, 6.612, 12.953], [2.833, 6.62, 15.039], [2.898, 4.978, 9.991], [6.017, 2.642, 12.206], [1.712, 0.873, 5.3], [0.287, 7.426, 11.997], [10.015, 3.73, 14.301], [3.76, 2.98, 21.822], [2.646, 1.973, 16.585], [9.86, 8.945, 15.209], [8.96, 8.226, 23.777], [3.329, 5.232, 16.58], [10.257, 2.975, 23.405], [2.346, 8.228, 22.304], [5.009, 2.976, 23.406], [6.481, 9.976, 22.014], [10.425, 2.88, 19.627], [10.272, 7.646, 19.498], [9.009, 6.475, 21.819], [0.246, 9.648, 19.509], [8.96, 1.228, 23.776], [10.257, 6.475, 23.404], [10.258, 9.975, 23.406], [7.594, 1.226, 22.301], [6.846, 2.877, 19.372], [1.004, 2.712, 17.833], [6.628, 1.746, 16.288], [6.74, 0.708, 17.906], [9.009, 9.974, 21.819], [3.711, 8.228, 23.78], [7.153, 5.204, 16.348], [10.415, 0.971, 20.041], [3.711, 4.732, 23.781], [2.345, 4.729, 22.305], [5.62, 6.199, 19.789], [8.965, 5.52, 17.295], [0.901, 4.726, 23.827], [3.711, 1.229, 23.779], [8.961, 4.727, 23.777], [1.232, 6.478, 22.016], [8.787, 9.661, 18.642], [9.011, 2.976, 21.818], [6.154, 8.225, 23.825], [2.485, 1.375, 20.269], [6.482, 2.975, 22.016], [7.569, 1.221, 20.303], [5.008, 9.975, 23.406], [3.695, 10.334, 19.568], [7.367, 7.966, 20.198], [6.153, 1.225, 23.827], [5.223, 4.258, 19.834], [1.232, 2.976, 22.017], [1.232, 9.978, 22.017], [7.595, 4.726, 22.301], [4.736, 1.334, 15.656], [2.344, 1.227, 22.305], [8.832, 6.24, 19.284], [2.209, 8.77, 19.914], [7.594, 8.226, 22.302], [7.03, 9.967, 19.534], [2.398, 4.542, 20.219], [10.359, 4.992, 19.613], [3.76, 9.977, 21.821], [5.008, 6.475, 23.405], [6.481, 6.475, 22.014], [3.76, 6.479, 21.821], [8.759, 2.929, 18.691], [7.467, 8.783, 16.393], [0.903, 8.226, 23.829], [5.218, 5.824, 16.146], [5.048, 1.524, 19.703], [3.603, 3.012, 19.656], [1.561, 5.888, 17.314], [7.512, 4.875, 20.18], [0.903, 1.225, 23.829], [4.046, 6.505, 18.531], [6.153, 4.725, 23.827], [6.783, 6.407, 18.177], [5.809, 9.495, 14.27], [7.879, 8.236, 14.056], [9.011, 9.814, 16.674], [3.72, 3.45, 17.668], [5.41, 7.965, 16.984], [7.499, 3.273, 15.029], [9.347, 7.524, 12.612], [7.568, 6.347, 14.854], [0.434, 9.751, 17.48], [2.237, 3.799, 15.632], [0.197, 4.306, 16.505], [5.241, 9.112, 18.987], [4.158, 10.273, 14.503], [4.099, 0.943, 12.939], [1.697, 6.446, 19.409], [1.082, 8.727, 11.505], [8.508, 0.918, 15.89], [1.644, 9.0, 15.791], [2.823, 8.816, 13.722], [3.84, 9.104, 16.115], [2.238, 0.524, 15.219], [6.495, 3.395, 17.392], [0.071, 4.428, 12.032]]}, "structure_after_r2SCAN": {"cell_angstrom": [10.5, 10.5, 29.0], "elements": "O Si O Si O O O O O O Si O Si O O O O Si O Si O O O Si O O Si O O O O Si Si Si O O Si O Si O O O O O O O Si Si Si O Si O Si Si O Si O O O O Si O Si Si O O O O O O Si O O Hf O O Hf Hf Hf Hf O Hf O O Hf O Hf Hf Hf Hf O Hf O O O Hf O O Hf Hf O O O O O O O O O O O Hf Hf O O O O O Hf O Hf Hf O Hf Hf O O O Hf O O O O O O O Hf O O O O O O O Dy Ta O Dy O O O O O Dy O Ta O Dy O O Dy O O O O Dy", "tags": "0111001110100100101001000110011000001110001100011101000001111011111110112112122221121222211112211221122221221212112122212112111222211211111212111111111111111111111111", "positions_angstrom": [[3.092, 1.121, 7.537], [0.464, 9.591, 10.287], [5.041, 6.403, 9.887], [6.483, 9.432, 10.956], [2.183, 6.984, 5.746], [3.866, 6.94, 7.787], [1.789, 2.408, 9.29], [10.038, 8.55, 9.398], [3.976, 2.434, 10.588], [9.058, 6.115, 8.455], [4.846, 1.496, 11.571], [5.565, 9.463, 7.379], [1.804, 0.98, 8.503], [0.157, 6.332, 10.612], [3.583, 2.873, 5.723], [0.832, 9.074, 6.385], [9.707, 3.626, 10.249], [8.568, 6.41, 6.945], [1.73, 10.197, 9.485], [7.041, 9.083, 7.94], [3.903, 4.361, 8.02], [8.049, 1.587, 10.301], [1.005, 6.893, 8.058], [4.42, 4.039, 6.506], [9.868, 6.897, 6.056], [6.004, 8.05, 11.71], [8.506, 2.988, 13.741], [9.535, 0.22, 5.376], [8.294, 2.97, 8.006], [1.803, 3.434, 11.731], [5.488, 0.191, 10.77], [8.001, 0.454, 5.909], [0.483, 0.132, 6.111], [3.167, 1.306, 5.932], [6.786, 10.088, 5.171], [8.024, 4.979, 6.322], [2.762, 7.087, 13.453], [5.934, 5.321, 12.065], [6.686, 3.958, 11.67], [7.524, 7.674, 7.187], [7.779, 2.079, 5.731], [0.487, 0.898, 7.558], [7.036, 8.945, 9.526], [8.102, 4.005, 12.503], [7.997, 10.326, 7.438], [5.934, 3.531, 6.713], [3.774, 6.914, 6.142], [8.366, 3.065, 9.622], [2.616, 3.343, 10.361], [2.597, 0.139, 17.506], [7.532, 3.424, 6.654], [3.81, 6.728, 12.282], [3.947, 5.738, 8.893], [5.308, 9.598, 5.782], [4.627, 8.132, 5.431], [0.841, 7.464, 6.534], [4.285, 0.281, 5.364], [7.05, 3.95, 10.098], [7.734, 9.96, 11.886], [10.112, 0.244, 11.006], [8.684, 0.77, 11.534], [4.343, 5.45, 5.678], [10.287, 6.937, 9.139], [5.191, 6.626, 11.486], [8.8, 1.59, 12.932], [1.286, 6.512, 12.903], [2.938, 6.453, 14.894], [2.903, 4.972, 9.985], [5.974, 2.563, 12.137], [1.712, 0.873, 5.3], [0.272, 7.36, 11.947], [9.875, 3.647, 14.266], [3.676, 2.753, 21.498], [2.588, 1.85, 16.314], [9.779, 9.001, 15.139], [8.876, 7.999, 23.452], [3.217, 5.058, 16.399], [10.173, 2.748, 23.081], [2.262, 8.001, 21.98], [4.925, 2.749, 23.082], [6.397, 9.749, 21.69], [10.754, 2.723, 19.434], [10.12, 7.448, 19.215], [8.926, 6.248, 21.495], [-0.078, 9.491, 19.504], [8.876, 1.001, 23.452], [10.173, 6.248, 23.08], [10.174, 9.748, 23.081], [7.51, 0.999, 21.977], [7.185, 2.841, 19.155], [1.036, 2.477, 17.596], [6.495, 1.522, 16.07], [6.657, 0.045, 17.343], [8.925, 9.747, 21.495], [3.627, 8.002, 23.456], [7.028, 4.99, 16.035], [10.335, 0.882, 19.907], [3.627, 4.505, 23.457], [2.261, 4.502, 21.981], [5.45, 6.114, 19.441], [8.813, 5.37, 16.971], [0.818, 4.499, 23.503], [3.627, 1.002, 23.455], [8.877, 4.5, 23.453], [1.148, 6.251, 21.692], [8.55, 9.539, 18.618], [8.927, 2.749, 21.494], [6.07, 7.998, 23.501], [2.408, 1.212, 19.919], [6.398, 2.748, 21.692], [7.395, 1.024, 19.957], [4.924, 9.748, 23.082], [3.415, 10.021, 19.141], [7.119, 7.778, 19.893], [6.069, 0.998, 23.503], [5.251, 4.104, 19.6], [1.148, 2.749, 21.693], [1.148, 9.751, 21.692], [7.511, 4.499, 21.977], [4.588, 1.181, 15.492], [2.26, 1.0, 21.981], [8.733, 6.08, 18.911], [2.022, 8.501, 19.695], [7.51, 7.999, 21.978], [6.648, 9.78, 19.235], [2.232, 4.146, 19.853], [10.29, 4.814, 19.183], [3.676, 9.75, 21.497], [4.924, 6.248, 23.081], [6.397, 6.248, 21.69], [3.677, 6.252, 21.497], [8.974, 2.769, 18.429], [7.561, 8.381, 16.25], [0.819, 7.999, 23.505], [5.117, 5.519, 15.935], [4.907, 0.989, 19.248], [3.766, 2.759, 19.376], [1.405, 5.735, 17.041], [7.587, 4.707, 19.905], [0.819, 0.998, 23.505], [3.819, 6.166, 18.272], [6.069, 4.498, 23.503], [6.628, 6.183, 17.872], [5.734, 9.258, 14.336], [7.893, 8.176, 13.994], [8.781, 9.758, 16.641], [3.72, 3.197, 17.408], [5.416, 7.787, 16.472], [7.3, 3.12, 14.826], [9.336, 7.424, 12.557], [7.334, 6.256, 14.632], [0.13, 9.699, 17.462], [2.107, 3.627, 15.435], [0.058, 4.105, 16.452], [4.96, 8.704, 18.658], [4.037, 10.082, 14.368], [4.127, 0.759, 12.805], [1.568, 6.225, 19.13], [1.066, 8.664, 11.462], [8.375, 0.833, 15.667], [1.487, 9.139, 15.856], [2.729, 8.706, 13.618], [3.719, 8.967, 15.966], [2.158, 0.437, 14.908], [6.525, 3.068, 17.273], [0.026, 4.387, 12.049]]}, "notes_on_the_results": {"known_limit": "Where our DFT code holds a lanthanide's 4f shell in the core, it uses pslibrary's PAW files with an added f projector. That projector was set by agreement with VASP, so a repeat in VASP isn't wholly independent. "}, "run_times": ["melt and quench of 2 cells with the learned potential PET-MAD, 64 runs (166 atoms): 2,088 to 6,981 s each on 4 vCPUs (AMD EPYC, Intel Xeon).", "r²SCAN relaxation in our DFT code, 127 runs (166 atoms): 126 to 1,321 s each on 16 vCPUs (AMD EPYC, Intel Xeon).", "HSE06 single point in our DFT code, 4 runs (166 atoms): 553 to 970 s each on 16 vCPUs (AMD EPYC, Intel Xeon)."]}